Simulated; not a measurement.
{"formula": "Cu2ZnSiS4", "space_group": "Pc", "property": "lattice thermal conductivity", "of": {"temperature_K": 600}, "method": {"name": "the phonons' Boltzmann equation with three-phonon, four-phonon and isotope scattering, and wave-like tunnelling between branches, on forces from r²SCAN", "program": "The DFT code, phono3py 4.13 and FourPhonon 1.3, with our own scripts for the force constants", "known_error": "In our test of r²SCAN near 300 K on 7 crystals with such strongly damped phonons, it was typically a factor of 1.4 from the measured value, and mostly too low."}, "notes": ["The crystal is taken as perfectly ordered, and any mixing of its elements on one kind of site, as in a solid solution, would usually lower the conductivity, and greatly if their masses differ widely.", "The conductivity is a mean over directions, for the perfect lattice as it is at 0 K, whether or not that survives to this temperature.", "The force constants were fitted to the forces in 142 randomly displaced supercells, with Born charges found by perturbation theory with r²SCAN.", "The strongest bonds set the cubic forces' share, which says little of a loosely held atom.", "The carriers' medians are weighted by the heat that each mode carries, and that of the free path needn't be the product of the other two. These medians follow whichever modes still carry the heat, so more scattering can raise them.", "Branches are counted from the lowest at each wavevector.", "The phonons' mesh has 405 wavevectors, and a listed mode's share of the heat is that of all its equivalent wavevectors together. The modes nearest Γ also stand for the longer waves that the mesh misses, so their shares, and those of the lowest frequencies, depend on the mesh. The four-phonon rates are sampled at random, so the lifetime and share of a mode that is scattered mostly that way can be far off.", "Tunnelling between branches is in the conductivity, and is left out of the shares of the heat and of the medians.", "The grains' walls are taken to scatter every phonon. The values by axis within one grain have the bulk crystal's tunnelling.", "An element's sites are numbered in the order in which the structure lists them.", "Wavevectors q are in the reciprocal axes of the conventional cell.", "The remaining notes are on the crystal's structure and ground state.", "r²SCAN puts Cu's and Ag's filled d levels too high, so such a compound's gap is typically 0.6 to 1.1 eV too narrow, and can close."], "caution": "Some of these results are doubtful; see the notes after them.", "values": {"conductivity_W_per_m_K": 2.8, "conductivity_by_axis_W_per_m_K": {"a": 3.0, "b": 2.6, "c": 2.8}, "principal_conductivities_W_per_m_K": [2.6, 2.7, 3.0], "isotopically_pure_conductivity_W_per_m_K": 2.8, "conductivity_in_100_nm_grains_W_per_m_K": 1.6, "conductivity_by_axis_within_one_100_nm_grain_W_per_m_K": {"a": 1.7, "b": 1.4, "c": 1.6}, "frequency_below_which_heat_is_carried_in_100_nm_grains_cm-1": {"50%": 47, "90%": 74}, "percent_of_heat_by_the_lowest_three_branches_in_100_nm_grains": 89, "lattice_thermal_diffusivity_mm2_per_s": 1.2, "isochoric_heat_capacity_MJ_per_m3_K": 2.23, "heat_carriers": {"median_free_path_nm": 75, "median_speed_km_per_s": 2.8, "median_lifetime_ps": 20, "percent_of_heat_capacity_that_carries_half_the_heat": 0.28}, "frequency_below_which_heat_is_carried_cm-1": {"50%": 42, "90%": 62}, "percent_of_heat_by_frequency_cm-1": {"0 to 20": 8, "20 to 30": 21, "30 to 40": 18, "40 to 50": 23, "50 to 60": 19, "60 to 70": 5, "70 to 80": 2, "over 80": 4}, "percent_of_heat_by_branch": {"1": 39, "2": 34, "3": 22, "4": 1, "5": 0, "6": 0, "7 to 48": 4}, "modes_that_carry_the_most_heat": [{"branch": 1, "at": "q = (0, 1/9, 0)", "equivalent_wavevectors": 2, "frequency_cm-1": 16, "speed_km_per_s": 2.8, "lifetime_ps": 150, "percent_of_heat": 4.8}, {"branch": 3, "at": "q = (1/9, 0, −1/5)", "equivalent_wavevectors": 2, "frequency_cm-1": 43, "speed_km_per_s": 5.8, "lifetime_ps": 23, "percent_of_heat": 4.2}, {"branch": 1, "at": "q = (1/9, 0, −1/5)", "equivalent_wavevectors": 2, "frequency_cm-1": 21, "speed_km_per_s": 2.8, "lifetime_ps": 94, "percent_of_heat": 3.9}, {"branch": 3, "at": "q = (0, 1/9, 0)", "equivalent_wavevectors": 2, "frequency_cm-1": 34, "speed_km_per_s": 5.6, "lifetime_ps": 29, "percent_of_heat": 3.7}, {"branch": 2, "at": "q = (0, 1/9, 0)", "equivalent_wavevectors": 2, "frequency_cm-1": 17, "speed_km_per_s": 2.8, "lifetime_ps": 110, "percent_of_heat": 3.5}, {"branch": 1, "at": "q = (1/9, 0, 0)", "equivalent_wavevectors": 2, "frequency_cm-1": 23, "speed_km_per_s": 2.9, "lifetime_ps": 74, "percent_of_heat": 3.5}, {"branch": 3, "at": "q = (1/9, 1/9, −1/5)", "equivalent_wavevectors": 4, "frequency_cm-1": 52, "speed_km_per_s": 5.2, "lifetime_ps": 14, "percent_of_heat": 3.4}, {"branch": 3, "at": "q = (1/9, 0, 0)", "equivalent_wavevectors": 2, "frequency_cm-1": 46, "speed_km_per_s": 5.6, "lifetime_ps": 19, "percent_of_heat": 3.4}], "heat_capacity_weighted_anharmonic_linewidth_percent_of_frequency": 5.9, "cubic_forces_at_classical_thermal_displacements_percent_of_harmonic": 28, "four_phonon_percent_of_heat_carrying_phonons_scattering": 22, "tunnelling_percent_of_conductivity": 8}, "structure": {"cell": {"a": 6.112, "b": 6.368, "c": 9.575, "beta": 129.64}, "sites": [["Cu", "2a", 0, 0.1542, 0], ["Cu", "2a", 0.2458, 0.329, 0.7508], ["Zn", "2a", 0.747, 0.3254, 0.2467], ["Si", "2a", 0.5033, 0.1732, 0.499], ["S", "2a", 0.1566, 0.175, 0.5034], ["S", "2a", 0.3762, 0.3297, 0.2586], ["S", "2a", 0.6209, 0.1424, 0.9947], ["S", "2a", 0.8625, 0.3263, 0.7397]], "relaxed_in": "r²SCAN", "starting_structure": "a calculated one from the Materials Project"}, "ground_state": {"method": "r²SCAN", "program": "dft", "energy_above_hull_meV_per_atom": 0, "magnetic_order": "none"}, "notes_on_the_results": {"notes": ["The direction of the lowest principal value lies along b.", "The conductivity would be 27% higher without four-phonon scattering, and unchanged in the relaxation-time approximation.", "Our own correction for the longest sound waves, which phono3py's mesh samples poorly, gives 21% of the conductivity.", "Tunnelling isn't calculated again for the mean values without four-phonon scattering, with one isotope of each element and in grains, but is held at 0.22 W/(m K).", "By the fitted force constants, the lowest optical mode at Γ is 70 cm⁻¹, with 53% of its kinetic energy on Cu (43% on Cu2 and 10% on Cu1), 25% on Zn and 21% on S; and the lowest mode of the waves that double the cell, at q = (0, 1/2, 0), is 55 cm⁻¹, with 49% of its kinetic energy on Cu (31% on Cu1 and 19% on Cu2), 29% on S and 15% on Zn.", "At 600 K its phonons are strongly damped. Heat then also shifts their frequencies, which is left out, and can change the value by a third or more.", "A separate calculation of its harmonic spectrum, by frozen waves, found no imaginary mode at its own wavevectors."]}, "run_times": {"this_property": ["Drawing of randomly displaced supercells: 3 s on 4 vCPUs (AMD EPYC).", "r²SCAN single point, 20 runs: from 7 s (48 atoms, 2×2×2 k-mesh) to 45 s (80 atoms, 2×2×2 k-mesh) on 16 vCPUs, summing to 6.2 min.", "r²SCAN single point, 3 runs (80 atoms): from 3 s (2×2×2 k-mesh) to 3 s (9 k-points) on one H100 GPU, summing to 9 s.", "r²SCAN single point, 123 runs: from 16 s (48 atoms, 2×2×2 k-mesh) to 2.4 min (80 atoms, 9 k-points) on 4 vCPUs, summing to 86 min.", "r²SCAN DFPT permittivity and Born charges with their ground state (16 atoms, 54 k-points, further k-points of its own for the field's response): 32 s on 16 vCPUs (AMD EPYC).", "phono3py and FourPhonon, phonon Boltzmann transport with three-phonon scattering and randomly sampled four-phonon processes, after a fit of force constants to given forces (16 atoms, 405 three-phonon q-points): 10 min on 16 vCPUs (AMD EPYC).", "Together these used 10 vCPU-hours and 9 s of an H100."]}}